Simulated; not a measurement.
{"formula": "SrFeO2I", "space_group": "C2/m", "property": "relaxed structure and formation energy", "method": {"name": "r²SCAN+U (U = 2.5 eV on Fe)", "program": "dft", "known_error": "On oxides and halides with a U in our tests, it missed measured formation enthalpies by 0.03 eV per atom and volumes by 1% on average. Its competing phases and elements may have used any of our builds. Put on one zero, their energies agreed within 0.13 meV per atom in nine of ten, but about one magnetic run in fifty ended in another state."}, "notes": ["The values with spin–orbit coupling rest on a further run, with no atom moved and the spins started along c. All the others leave it out.", "The hull is built from a list of measured and predicted phases of these elements, in the same method. Most of those were relaxed by a learned potential and then loosely by DFT, which in a few left the potential's cell as it was.", "The energies of the metals with a U, and of O₂, F₂ and Cl₂, each have a shift that is fitted to measured formation enthalpies.", "A label such as O1 counts that element's sites, in the structure's order.", "Our list of phases has no other structure of this formula, so none was compared.", "Its gap is called direct or indirect in the zone of the magnetic cell, which is twice as large as the crystal's primitive cell and folds its bands.", "In our tests on oxides, the gap in r²SCAN with a U missed measured ones by 0.5 eV on average, and was about as often too wide as too narrow.", "r²SCAN+U can choose the wrong magnetic order, or give one to a crystal that really has none."], "caution": "Some of these results are doubtful; see the notes after them.", "structure": {"cell": {"a": 9.976, "b": 4.073, "c": 11.702, "beta": 100.59}, "sites": [["Sr", "4i", 0.0891, 0, 0.2237], ["Fe", "4i", 0.3614, 0, 0.999], ["O", "4i", 0.1773, 0, 0.0305], ["O", "4i", 0.4814, 0, 0.882], ["I", "4i", 0.1721, 0, 0.6442]], "relaxed_in": "r²SCAN+U (U = 2.5 eV on Fe)", "before_relaxation": {"source": "a calculated one from the Open Quantum Materials Database", "space_group": "C2/m", "cell": {"a": 10.534, "b": 4.022, "c": 9.976, "beta": 102.76}, "sites": [["Sr", "4i", 0.0962, 0, 0.2604], ["Fe", "4i", 0.3603, 0, 0.9999], ["O", "4i", 0.1851, 0, 0.0436], ["O", "4i", 0.4806, 0, 0.8647], ["I", "4i", 0.1628, 0, 0.6247]]}}, "values": {"formation_energy_eV_per_atom": -2.066, "energy_above_hull_meV_per_atom": 38, "band_gap_eV": 1.94, "gap_is_direct": false, "least_direct_gap_eV": 2.02, "density_g_per_cm3": 4.3, "volume_Å3_per_atom": 23.37, "magnetic_order": "antiferromagnetic", "kind_of_order_is_decided_in_this_method": true, "net_moment_μB_per_formula_unit": 0.0, "formation_energy_with_spin_orbit_eV_per_atom": -2.06, "band_gap_with_spin_orbit_eV": 1.85, "dimensions_of_bonding": 2, "is_polar": false, "nearest_neighbours_Å": {"Fe–O": 1.9, "Sr–O": 2.42, "Sr–I": 3.27}, "neighbours": {"Sr": "3 O (2 at 2.42 and 1 at 2.57 Å) and 3 I (1 at 3.27 and 2 at 3.30 Å)", "Fe": "5 O at 1.90 to 2.09 Å [distorted FeO₅ square pyramid]", "O1": "3 Fe (1 at 1.94 and 2 at 2.09 Å) and 1 Sr at 2.57 Å", "O2": "2 Fe at 1.90 and 1.98 Å (91° apart) and 2 Sr at 2.42 Å", "I": "3 Sr (1 at 3.27 and 2 at 3.30 Å)"}, "shortest_distances_of_other_pairs_Å": {"Fe–Fe": 2.76, "Sr–Fe": 3.41}, "lowest_mixture_of_other_formulas": [{"formula": "Sr3Fe2O5I2", "space_group": "I4/mmm", "share_of_atoms": 0.6, "formation_energy_eV_per_atom": -2.307, "structure_is_from": "our own calculations"}, {"formula": "Fe2O3", "space_group": "R-3c", "share_of_atoms": 0.25, "formation_energy_eV_per_atom": -1.703, "structure_is_from": "the Materials Project"}, {"formula": "SrI2", "space_group": "Pnma", "share_of_atoms": 0.15, "formation_energy_eV_per_atom": -1.956, "structure_is_from": "the Materials Project"}], "energy_above_that_mixture_meV_per_atom": 38}, "notes_on_the_results": {"notes": ["DFT reaches this structure both by itself and after a learned potential has taken the relaxation's first steps. No distortion of lower symmetry was looked for, except any that an order of spins or orbitals brings, so the crystal may be unstable against one.", "The crystal's relaxation moved far from the starting structure.", "Through its 3 O and 3 I, Sr shares edges with 2 Sr and 2 Fe, and corners with 4 Sr (Sr–I–Sr 110°) and 3 Fe. Through its 5 O, Fe shares edges with 2 Sr and 3 Fe, and corners with 3 Sr and 2 Fe (Fe–O–Fe 154°).", "The strongest bonds, judged by their lengths, form layers, and the shortest contact between those is I–I at 4.35 Å.", "The formation energy is relative to fcc Sr (ferromagnetic in r²SCAN, unlike the real metal; the moments lower that metal by about 8 meV per Sr atom), Fe's fitted energy, O₂'s fitted energy and solid I₂.", "In its magnetic order, a distortion strains the crystal by up to 0.2% and shifts atoms by up to 0.01 Å, which is averaged out in the structure that is given.", "Occupations of the d shells' natural orbitals, out of 1 for each spin, with U = 2.5 eV on Fe: Fe, majority 1.00 × 2, 0.99 × 3 and minority 0.28, 0.23, 0.14, 0.13, 0.08."]}, "run_times": {"relaxation_and_ground_state": ["The learned potential PET-OMat, first guess at the structure, which DFT may not use (10 atoms): 6 s on 4 vCPUs (AMD EPYC).", "r²SCAN+U single point, 20 runs: from 9 s (10 atoms, 30 k-points, light settings) to 23 s (10 atoms, 96 k-points, spin-polarised, light settings) on 4 vCPUs (Intel Xeon), summing to 5.1 min.", "r²SCAN+U single point, 9 runs (spin-polarised, light settings): from 4 s to 16 s (both of those: 20 atoms, 20 k-points) on 16 vCPUs, summing to 74 s.", "r²SCAN+U relaxation, 5 runs (spin-polarised): from 5 s (10 atoms, 30 k-points, 2 steps) to 32 s (20 atoms, 100 k-points, 2 steps) on 16 vCPUs (Intel Xeon), summing to 89 s.", "r²SCAN+U relaxation (10 atoms, 30 k-points, spin-polarised, 7 steps): 23 s on 4 vCPUs (Intel Xeon).", "r²SCAN+U single point with band energies, 3 runs (20 atoms, spin-polarised): from 7 s (16 k-points, bands at 12 k-points) to 33 s (100 k-points, bands at 111 k-points) on 16 vCPUs (AMD EPYC), summing to 63 s.", "r²SCAN+U+SOC single point with band energies (20 atoms, 16 k-points, bands at 12 k-points): 39 s on 16 vCPUs (Intel Xeon).", "Together these used 93 vCPU-minutes."]}}